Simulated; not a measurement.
{"formula": "EuSc2O4", "space_group": "Fd-3m", "property": "effective masses", "method": {"name": "r²SCAN without spin–orbit coupling or phonons, as the bare bands' conductivity masses, averaged over each edge's carriers at 300 K", "program": "The DFT code and BoltzTraP2 26.3.1", "known_error": "We have no test on magnets or on bands as narrow as its holes', whose masses depend strongly on the functional, and whose real carriers often hop as small polarons."}, "notes": ["The distance to the next band is the least at one k-point, among the states within 0.1 eV of the edge.", "Spin–orbit coupling on its heavy atoms can change the masses markedly.", "The moments are held in their order, which a real crystal may have lost at 300 K. Another order, even of nearly the same energy, can halve or double a heavy mass.", "r²SCAN puts europium's filled 4f states too high, so the holes here may be theirs where a real crystal's aren't.", "The remaining notes are on the crystal's structure and ground state.", "r²SCAN can make the volume of a compound of divalent Eu 5% too small.", "r²SCAN puts europium's filled 4f states too high, so the real gap may be much wider than r²SCAN's.", "r²SCAN can choose the wrong magnetic order, or give one to a crystal that really has none."], "caution": "Some of these results are doubtful; see the notes after them.", "structure": {"origin_choice": 2, "cell": {"a": 9.21}, "sites": [["Eu", "8a", 0.125, 0.125, 0.125], ["Sc", "16d", 0.5, 0.5, 0.5], ["O", "32e", 0.2689, 0.2689, 0.2689]], "relaxed_in": "r²SCAN", "starting_structure": "a calculated one from the Open Quantum Materials Database"}, "values": {"electron_mass_mₑ": 0.84, "electron_density_of_states_mass_mₑ": 1.3, "effective_density_of_conduction_states_at_300_K_per_cm3": 3.7e+19, "conduction_bottom_at": "Γ", "distance_to_the_next_conduction_band_of_its_spin_eV": 0.0, "hole_mass_mₑ": 32, "hole_density_of_states_mass_mₑ": 42, "effective_density_of_valence_states_at_300_K_per_cm3": 6.9e+21, "valence_top_at": "W", "distance_to_the_next_valence_band_of_its_spin_eV": 0.0}, "ground_state": {"method": "r²SCAN", "program": "dft", "energy_above_hull_meV_per_atom": 45, "magnetic_order": "antiferromagnetic"}, "notes_on_the_results": {"notes": ["Two bands of one spin meet at the conduction bottom, to within 5 meV.", "The gap of these bands, 0.20 eV, is well under HSE06's, 1.66, so their edges may be other states than the real ones, or have other shapes.", "The remaining notes are on the crystal's structure and ground state.", "The crystal lies 45 meV per atom above another structure of this formula, one built by analogy with a form of EuY₂O₄, in space group Pnma."]}, "run_times": {"this_property": ["r²SCAN single point with band energies, 3 runs (14 atoms, 6×6×6 k-mesh, spin-polarised): from 19 s (bands at 24 k-points) to 24 s (bands at 1 k-point) on 4 vCPUs, summing to 64 s.", "r²SCAN single point with band energies, 3 runs (14 atoms, 6×6×6 k-mesh, spin-polarised): from 23 s (bands at 96 k-points) to 50 s (bands at 320 k-points) on 16 vCPUs (AMD EPYC), summing to 1.8 min.", "BoltzTraP2, band interpolation and Boltzmann transport (14 atoms, 18 bands, 100 irreducible k-points): 8 s on 4 vCPUs (AMD EPYC).", "Together these used 33 vCPU-minutes."]}}